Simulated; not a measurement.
{"formula": "Fr2KPbF6", "space_group": "Fm-3m", "property": "refractive index and optical absorption", "method": {"name": "r²SCAN by independent particles, moved to HSE06's gap, without excitons, local fields, phonons or spin–orbit coupling", "program": "dft", "known_error": "We have no test on magnets, and in our tests on 54 other crystals with direct gaps over 1.2 eV, it missed the refractive index measured below the gap by 3% on average."}, "notes": ["The onsets share the error of HSE06's gap. We have no test on such magnets, and in our tests on 44 magnetic insulators of 3d metals HSE06 missed the measured gap by 0.7 eV on average.", "The remaining notes are on the crystal's structure and ground state.", "Nearly all the compounds of Fr from which the hull is built are copies of like elements' compounds, so a missing competing phase is likelier than usual.", "r²SCAN can choose the wrong magnetic order, or give one to a crystal that really has none."], "caution": "Some of these results are doubtful; see the notes after them.", "values": {"refractive_index_at_long_wavelengths": 1.66, "electronic_permittivity": 2.75, "refractive_index_at_589_nm": 1.56, "abbe_number": null, "onset_of_direct_absorption_at_1_per_μm_eV": 1.54, "onset_above_band_gap_eV": 0.14, "onset_of_direct_absorption_at_10_per_μm_eV": 1.54, "direct_absorption_at_589_nm_per_μm": 0, "efficiency_of_an_ideal_solar_cell_0.5_μm_thick_by_direct_absorption_percent": 4.0}, "structure": {"cell": {"a": 9.593}, "sites": [["Fr", "8c", 0.25, 0.25, 0.25], ["K", "4a", 0, 0, 0], ["Pb", "4b", 0.5, 0.5, 0.5], ["F", "24e", 0.2665, 0, 0]], "relaxed_in": "r²SCAN", "starting_structure": "a guess, made by putting other elements into another crystal's structure, with its cell estimated from like compounds, by learned potentials and a fit to DFT's volumes"}, "ground_state": {"method": "r²SCAN", "program": "dft", "energy_above_hull_meV_per_atom": 16, "magnetic_order": "antiferromagnetic", "kind_of_order_is_decided_in_this_method": false}, "notes_on_the_results": {"notes": ["Every transition is moved up by 0.87 eV, which makes the least direct gap 1.54 eV, as in HSE06. The band gap in HSE06 is 1.40 eV, and without phonons nothing is absorbed between the two.", "The transition across r²SCAN's least direct gap is weak: its Kane energy 2|p|²/m is 0.13 eV, as a mean over polarisations. No transition at that point up to 3.0 eV higher has a mean Kane energy of 1 eV. But absorption is strong just above that gap, so the transition across the least direct gap doesn't describe the edge.", "Up to 9 eV, the mean ε₂, smoothed by 0.1 eV, has peaks of 1.5 at 4.7 eV, 3.8 at 6.0 eV and 1.0 at 7.0 eV.", "The mean index rises by 0.1119 from 656 to 486 nm, for an Abbe number of 5.0, which doesn't count, since the crystal absorbs at or near those wavelengths.", "Sunlight (AM1.5G) offers 33.0 mA/cm² above the band gap of 1.40 eV, of which a film 500 nm thick on a mirror, with no reflection at its front, absorbs 4.2 by direct transitions. With only the radiative loss of a perfect absorber with that gap, a film's efficiency would be 4.0%. That is as uncertain as the absorption near the edge.", "The shift exceeds the gap that it corrects, so the strength of the absorption near the edge is uncertain. Where that absorption is strong, the index is uncertain too, even at long wavelengths. In a magnet one shift for all transitions is crude, and those within an ion's own shell, which colour many such crystals, are missing. Its magnetic order, with its orbitals, has less symmetry than the given structure, and so adds to any difference between polarisations. Domains, or warmth, would average that part out. If p, d or f levels of Pb form a band edge, spin–orbit coupling mixes them, which can brighten a weak or forbidden transition, though not one that parity forbids.", "The order of its spins splits polarisations that the given structure makes alike, so the spread of the onsets is unsure, and the birefringence may owe something to that order.", "The remaining notes are on the crystal's structure and ground state.", "The magnetic order is undecided, since the lowest states are too close to rank with confidence.", "The gap depends on the order: in r²SCAN and on the same k-points, another state, with a net moment of 1.0 μB per formula unit, has a gap that is 0.30 eV narrower.", "Where a spin is spread over several atoms, as here, the gap in r²SCAN was typically about half of HSE06's in our tests.", "By the formula's charges, its Pb has a partly filled s shell, so in the real crystal those ions may split into two valences, and have no moments. In our tests the lowest forms of BaBiO₃, SrBiO₃ and BiO₂ had two Bi sites and no moments."]}, "run_times": {"this_property": ["HSE06 single point with band energies (20 atoms, 16 k-points, bands at 4 k-points, spin-polarised): 36 s on 32 vCPUs (Intel Xeon).", "r²SCAN single point with independent-particle optics, 2 runs (20 atoms, 108 k-points, spin-polarised): 29 s (1 k-point for the optics, 29 empty bands) and 13 min (83 empty bands, k·p interpolation between the k-points) on 16 vCPUs (Intel Xeon).", "Together these used 3.9 vCPU-hours."]}}